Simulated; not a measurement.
{"material": "amorphous Sc₂Si₂O₇ on Ge", "family": "amorphous insulators on silicon, germanium and other cubic channels", "design": {"channel": "Ge", "host": "Sc", "guest": "Si", "share": 0.5, "nitrogen": 0}, "what": "one periodic stack of amorphous Sc₂Si₂O₇ and Ge(001), with two interfaces", "formula": "Sc24Ge88O100Si24", "method": "A stack is periodic, with two abrupt interfaces on Ge(001), and has no native oxide, interlayer, hydrogen or fixed charge. The insulator has just enough extra anions to take the electrons of the faces' cut bonds. The insulator was melted and quenched between the faces by the learned potential PET-MAD, with every mass set to 25 u, under restraints that keep the channel whole, its back bonds free of anions, the anions apart and the film unpolarised. Then r²SCAN relaxed it for up to about eight steps at one k-point, with the channel's inner planes held, and lined up the two sides by the potentials at their atoms. The insulator's edges are medians over 6 cells of the glass alone, which PET-MAD quenched and r²SCAN relaxed. They are from PBE0 with 1/ε∞ of exact exchange, in one snapshot of PET-MAD's zero-point and 300 K vibrations. The channel's edges are HSE06's at r²SCAN's lattice, with the valence edge raised as spin–orbit coupling raises r²SCAN's. The code is our DFT code, but for the channel's lattice and spin–orbit shift and the glass's ε∞, which are VASP's.", "check_against_measurements": {"summary": "This method failed its check, against internal photoemission from one group on 12 channels and photoemission from seven groups on silicon. Between channels, a change in the insulator's conduction edge over the channel's valence edge was 0.68 eV off (root mean square), where 0.5 was allowed and predicting no change gives 0.70. A change of insulator was 0.69 eV off for electrons, against 0.64, and 0.87 for holes, against 0.92. Without silica, both were about twice as far off as predicting no change. Against internal photoemission, the conduction edges of insulators other than silica lay 0.5 eV too low on silicon, on average, and 0.5 eV too high on germanium. Barriers for holes were 0.7 eV too high on average, and Al₂O₃'s and HfO₂'s on silicon 0.9 to 2.3 eV too high. Nine of the alloy channels weren't compared, SiGe among them. The channel's gap, which the barrier for electrons subtracts, is unchecked, as are the density, the permittivity and the bonds.", "properties": {}}, "caveats": ["The potential feels no long-range field, and it sets where the ions near the interface end up, and so the interface's dipole. Melting eight pairs again in r²SCAN moved their mean barriers by up to 0.7 eV, and the standard errors leave that out.", "A stack has a gap if r²SCAN gives it over 0.3 eV at its one k-point. The others are averaged in, and the mean is unsound if they are the majority.", "By our own rule, a cell is partly crystallised if its cations' strongest Bragg peak is over half a perfect crystal's. Glassy ones have 0.15 to 0.4 of it, and some lie between.", "The hybrid's gaps of these glasses can miss those of real films by about 2 eV either way. Silica's is 9.9 eV against a measured 8.9 (Afanas'ev and Stesmans, 2000)."], "this_stack": {"electron_barrier_ev": 4.234, "hole_barrier_ev": 2.609, "r2scan_gap_at_one_k_point_ev": 0.364}, "mean_of_all_stacks": {"electron_barrier_ev": 3.329, "hole_barrier_ev": 3.513, "percent_with_a_gap": 80.0}, "partly_crystallised": false, "strongest_bragg_peak_of_the_cations": 0.199, "mean_atom_of_the_channel_faces": {"bonds_to_insulator_anions": 1.875, "bonds_to_insulator_cations": 0.0, "bonds_along_the_face": 0.125, "share_with_under_four_bonds": 0.0}, "largest_force_left_ev_angstrom": 0.084, "quench_ps": 14.1, "structure_from_learned_potential": {"lattice_angstrom": [[11.361, 0.0, 0.0], [0.0, 11.361, 0.0], [0.0, 0.0, 32.815]], "sites_fractional": [["Ge", 0.9818, 0.9905, 0.4252], ["Ge", 0.2929, 0.2839, 0.4272], ["Ge", 0.0248, 0.522, 0.4358], ["Ge", 0.2219, 0.7512, 0.4394], ["Ge", 0.5329, 0.0331, 0.4349], ["Ge", 0.7445, 0.2456, 0.4307], ["Ge", 0.4497, 0.4487, 0.4293], ["Ge", 0.7673, 0.7701, 0.4255], ["Ge", 0.1321, 0.3821, 0.3904], ["Ge", 0.3876, 0.1296, 0.3878], ["Ge", 0.1293, 0.8774, 0.3879], ["Ge", 0.367, 0.6286, 0.3956], ["Ge", 0.6211, 0.3774, 0.3895], ["Ge", 0.8727, 0.1341, 0.3854], ["Ge", 0.6201, 0.8819, 0.3886], ["Ge", 0.8798, 0.6198, 0.3896], ["Ge", 0.0057, 0.2564, 0.3468], ["Ge", 0.2558, 0.0033, 0.3471], ["Ge", 0.0017, 0.7497, 0.3463], ["Ge", 0.252, 0.5074, 0.3466], ["Ge", 0.5066, 0.2523, 0.3441], ["Ge", 0.7496, 0.0011, 0.3452], ["Ge", 0.4954, 0.7486, 0.349], ["Ge", 0.75, 0.5001, 0.3473], ["Ge", 0.125, 0.125, 0.3029], ["Ge", 0.375, 0.375, 0.3029], ["Ge", 0.125, 0.625, 0.3029], ["Ge", 0.375, 0.875, 0.3029], ["Ge", 0.625, 0.125, 0.3029], ["Ge", 0.875, 0.375, 0.3029], ["Ge", 0.625, 0.625, 0.3029], ["Ge", 0.875, 0.875, 0.3029], ["Ge", 0.0, 0.0, 0.2597], ["Ge", 0.25, 0.25, 0.2597], ["Ge", 0.0, 0.5, 0.2597], ["Ge", 0.25, 0.75, 0.2597], ["Ge", 0.5, 0.0, 0.2597], ["Ge", 0.75, 0.25, 0.2597], ["Ge", 0.5, 0.5, 0.2597], ["Ge", 0.75, 0.75, 0.2597], ["Ge", 0.125, 0.375, 0.2164], ["Ge", 0.375, 0.125, 0.2164], ["Ge", 0.125, 0.875, 0.2164], ["Ge", 0.375, 0.625, 0.2164], ["Ge", 0.625, 0.375, 0.2164], ["Ge", 0.875, 0.125, 0.2164], ["Ge", 0.625, 0.875, 0.2164], ["Ge", 0.875, 0.625, 0.2164], ["Ge", 0.0, 0.25, 0.1731], ["Ge", 0.25, 0.0, 0.1731], ["Ge", 0.0, 0.75, 0.1731], ["Ge", 0.25, 0.5, 0.1731], ["Ge", 0.5, 0.25, 0.1731], ["Ge", 0.75, 0.0, 0.1731], ["Ge", 0.5, 0.75, 0.1731], ["Ge", 0.75, 0.5, 0.1731], ["Ge", 0.125, 0.125, 0.1298], ["Ge", 0.375, 0.375, 0.1298], ["Ge", 0.125, 0.625, 0.1298], ["Ge", 0.375, 0.875, 0.1298], ["Ge", 0.625, 0.125, 0.1298], ["Ge", 0.875, 0.375, 0.1298], ["Ge", 0.625, 0.625, 0.1298], ["Ge", 0.875, 0.875, 0.1298], ["Ge", 0.0011, 0.0018, 0.0838], ["Ge", 0.2484, 0.2528, 0.0839], ["Ge", 0.0024, 0.4979, 0.0862], ["Ge", 0.2513, 0.7504, 0.0873], ["Ge", 0.4933, 0.0061, 0.0884], ["Ge", 0.7589, 0.2468, 0.0858], ["Ge", 0.5056, 0.4975, 0.0839], ["Ge", 0.7513, 0.7473, 0.0854], ["Ge", 0.1234, 0.377, 0.0391], ["Ge", 0.3801, 0.1324, 0.0419], ["Ge", 0.1352, 0.8793, 0.0432], ["Ge", 0.3722, 0.6256, 0.0434], ["Ge", 0.6461, 0.3768, 0.042], ["Ge", 0.8801, 0.1272, 0.0374], ["Ge", 0.6212, 0.8836, 0.0485], ["Ge", 0.8802, 0.6202, 0.0426], ["Ge", 0.988, 0.2717, 0.9912], ["Ge", 0.2666, 0.9972, 0.9976], ["Ge", 0.0249, 0.7343, 0.0045], ["Ge", 0.2304, 0.526, 0.9977], ["Ge", 0.5359, 0.2339, 0.003], ["Ge", 0.7223, 0.0155, 0.0021], ["Ge", 0.478, 0.7804, 0.0067], ["Ge", 0.7865, 0.4802, 0.9939], ["O", 0.0174, 0.0212, 0.4767], ["Si", 0.185, 0.236, 0.6605], ["Sc", 0.121, 0.5331, 0.5275], ["O", 0.8151, 0.1709, 0.6835], ["Sc", 0.3363, 0.001, 0.6064], ["O", 0.1054, 0.2357, 0.7019], ["O", 0.145, 0.5705, 0.8838], ["O", 0.4374, 0.9327, 0.5554], ["Si", 0.7824, 0.6061, 0.7432], ["O", 0.6455, 0.8701, 0.5309], ["O", 0.0399, 0.845, 0.8383], ["O", 0.8206, 0.9352, 0.6803], ["O", 0.4031, 0.0848, 0.7339], ["O", 0.7943, 0.3987, 0.8255], ["Sc", 0.4815, 0.4987, 0.7568], ["O", 0.8639, 0.5305, 0.6212], ["O", 0.5661, 0.0906, 0.8723], ["O", 0.2598, 0.1888, 0.4662], ["Si", 0.7452, 0.0528, 0.6699], ["O", 0.8308, 0.3095, 0.4665], ["O", 0.1257, 0.3084, 0.6232], ["O", 0.8286, 0.7377, 0.7504], ["Si", 0.5524, 0.9792, 0.5302], ["O", 0.9723, 0.8088, 0.962], ["O", 0.9381, 0.406, 0.6778], ["O", 0.3961, 0.3497, 0.7574], ["O", 0.2842, 0.2469, 0.9168], ["O", 0.9746, 0.9333, 0.76], ["Sc", 0.4159, 0.842, 0.9189], ["O", 0.1035, 0.785, 0.718], ["Sc", 0.0924, 0.1455, 0.5871], ["O", 0.7694, 0.5711, 0.6955], ["O", 0.2506, 0.9535, 0.7779], ["O", 0.7588, 0.9103, 0.9641], ["O", 0.8416, 0.9587, 0.8276], ["O", 0.4811, 0.3315, 0.968], ["O", 0.9333, 0.9945, 0.9171], ["Si", 0.4422, 0.3555, 0.6747], ["Si", 0.4684, 0.4997, 0.6015], ["Si", 0.1147, 0.6631, 0.6928], ["O", 0.8837, 0.5221, 0.7659], ["O", 0.9997, 0.1035, 0.8128], ["Sc", 0.9189, 0.8335, 0.7122], ["O", 0.4154, 0.6679, 0.5168], ["Si", 0.3188, 0.0769, 0.7751], ["Sc", 0.8591, 0.3585, 0.8841], ["O", 0.9273, 0.198, 0.5994], ["Si", 0.8998, 0.0249, 0.7889], ["O", 0.4515, 0.3758, 0.6261], ["O", 0.0155, 0.4362, 0.5597], ["O", 0.4947, 0.9797, 0.4825], ["O", 0.8818, 0.3712, 0.9677], ["O", 0.5788, 0.8266, 0.8915], ["Sc", 0.7479, 0.5256, 0.5754], ["O", 0.2923, 0.8239, 0.602], ["Si", 0.2606, 0.6854, 0.6095], ["Si", 0.8837, 0.5357, 0.6694], ["O", 0.9996, 0.4659, 0.4839], ["O", 0.046, 0.9982, 0.5517], ["O", 0.608, 0.5799, 0.8829], ["O", 0.6076, 0.0999, 0.5448], ["O", 0.4373, 0.4615, 0.555], ["O", 0.3808, 0.8933, 0.9808], ["Si", 0.1729, 0.1648, 0.923], ["Sc", 0.1225, 0.8425, 0.782], ["O", 0.1208, 0.6289, 0.9822], ["O", 0.6358, 0.2109, 0.809], ["Si", 0.4649, 0.0203, 0.8476], ["Sc", 0.957, 0.3651, 0.6113], ["O", 0.113, 0.6444, 0.455], ["O", 0.1283, 0.6621, 0.7942], ["O", 0.7706, 0.3329, 0.7455], ["O", 0.2196, 0.1843, 0.7784], ["Si", 0.5683, 0.8015, 0.8427], ["O", 0.975, 0.3108, 0.7759], ["O", 0.0604, 0.2311, 0.946], ["O", 0.3742, 0.5178, 0.8813], ["O", 0.438, 0.0409, 0.6529], ["O", 0.5462, 0.3164, 0.8781], ["O", 0.5309, 0.4944, 0.819], ["O", 0.8772, 0.8783, 0.4302], ["Si", 0.2641, 0.5853, 0.9081], ["Si", 0.6286, 0.2143, 0.8587], ["Si", 0.4853, 0.5722, 0.8558], ["O", 0.2473, 0.8364, 0.4825], ["Si", 0.7563, 0.7877, 0.52], ["O", 0.8227, 0.7892, 0.9024], ["O", 0.48, 0.4738, 0.6964], ["Sc", 0.6728, 0.6974, 0.9239], ["O", 0.6014, 0.5433, 0.6031], ["O", 0.73, 0.7299, 0.4744], ["O", 0.3749, 0.9606, 0.8793], ["Si", 0.2101, 0.5695, 0.7696], ["O", 0.6613, 0.5739, 0.7655], ["O", 0.1637, 0.5558, 0.7212], ["O", 0.8218, 0.1044, 0.7599], ["O", 0.7086, 0.068, 0.6234], ["O", 0.624, 0.1196, 0.9797], ["Sc", 0.3269, 0.7987, 0.5366], ["O", 0.7613, 0.2257, 0.8794], ["O", 0.5188, 0.2406, 0.6901], ["O", 0.7785, 0.6753, 0.5476], ["O", 0.1996, 0.6568, 0.565], ["O", 0.535, 0.732, 0.9605], ["Si", 0.4872, 0.0983, 0.693], ["O", 0.2693, 0.4862, 0.5004], ["Sc", 0.8652, 0.783, 0.8417], ["O", 0.8519, 0.1137, 0.5256], ["O", 0.6428, 0.137, 0.4476], ["O", 0.3752, 0.6022, 0.6153], ["Sc", 0.0488, 0.5418, 0.8369], ["O", 0.4578, 0.7066, 0.8411], ["Si", 0.8548, 0.3865, 0.7807], ["O", 0.2556, 0.0862, 0.5612], ["O", 0.0129, 0.3674, 0.8575], ["O", 0.0791, 0.2236, 0.5282], ["Sc", 0.0939, 0.2467, 0.8214], ["O", 0.3451, 0.6023, 0.7676], ["O", 0.1724, 0.4423, 0.7907], ["Sc", 0.706, 0.5582, 0.8261], ["O", 0.4, 0.103, 0.8146], ["O", 0.7906, 0.3506, 0.5622], ["Sc", 0.1768, 0.0973, 0.5084], ["O", 0.531, 0.9192, 0.8193], ["O", 0.4961, 0.4803, 0.4789], ["Sc", 0.7497, 0.1646, 0.5748], ["Sc", 0.9274, 0.3133, 0.5196], ["O", 0.2053, 0.0474, 0.9513], ["O", 0.3027, 0.7159, 0.9176], ["O", 0.2811, 0.4932, 0.9475], ["Sc", 0.0098, 0.0008, 0.8642], ["O", 0.8706, 0.8754, 0.5175], ["O", 0.3016, 0.3072, 0.6804], ["Si", 0.4005, 0.5267, 0.5137], ["Si", 0.9365, 0.0009, 0.5208], ["Sc", 0.4164, 0.3519, 0.9144], ["O", 0.6245, 0.0543, 0.7034], ["O", 0.7481, 0.5602, 0.9514], ["Sc", 0.6722, 0.1882, 0.7529], ["O", 0.9741, 0.645, 0.6812], ["O", 0.8849, 0.6061, 0.846], ["O", 0.6901, 0.7427, 0.8272], ["O", 0.1798, 0.6684, 0.6496], ["Si", 0.8751, 0.8808, 0.9362], ["Sc", 0.24, 0.3279, 0.7436], ["O", 0.2034, 0.1072, 0.6398], ["O", 0.1256, 0.1328, 0.8773], ["Sc", 0.9287, 0.2565, 0.7138]]}, "structure_after_r2scan": {"lattice_angstrom": [[11.361, 0.0, 0.0], [0.0, 11.361, 0.0], [0.0, 0.0, 32.815]], "sites_fractional": [["Ge", 0.9757, 0.9816, 0.4268], ["Ge", 0.2865, 0.2773, 0.4311], ["Ge", 0.0197, 0.5158, 0.4366], ["Ge", 0.2174, 0.7435, 0.4409], ["Ge", 0.5264, 0.0255, 0.4365], ["Ge", 0.7364, 0.2359, 0.4312], ["Ge", 0.4453, 0.4405, 0.4323], ["Ge", 0.7597, 0.7648, 0.4258], ["Ge", 0.129, 0.3757, 0.3912], ["Ge", 0.3809, 0.1258, 0.3891], ["Ge", 0.1282, 0.8738, 0.3888], ["Ge", 0.3666, 0.6221, 0.3972], ["Ge", 0.6163, 0.3734, 0.3906], ["Ge", 0.8709, 0.1289, 0.3862], ["Ge", 0.615, 0.8789, 0.3879], ["Ge", 0.8751, 0.615, 0.3899], ["Ge", 0.0024, 0.2534, 0.347], ["Ge", 0.2531, 0.0006, 0.3472], ["Ge", 0.9987, 0.7471, 0.3475], ["Ge", 0.2493, 0.5039, 0.3479], ["Ge", 0.5021, 0.2481, 0.3454], ["Ge", 0.747, 0.9984, 0.3459], ["Ge", 0.4912, 0.7446, 0.349], ["Ge", 0.7458, 0.4959, 0.3474], ["Ge", 0.125, 0.125, 0.3029], ["Ge", 0.375, 0.375, 0.3029], ["Ge", 0.125, 0.625, 0.3029], ["Ge", 0.375, 0.875, 0.3029], ["Ge", 0.625, 0.125, 0.3029], ["Ge", 0.875, 0.375, 0.3029], ["Ge", 0.625, 0.625, 0.3029], ["Ge", 0.875, 0.875, 0.3029], ["Ge", 0.0, 0.0, 0.2597], ["Ge", 0.25, 0.25, 0.2597], ["Ge", 0.0, 0.5, 0.2597], ["Ge", 0.25, 0.75, 0.2597], ["Ge", 0.5, 0.0, 0.2597], ["Ge", 0.75, 0.25, 0.2597], ["Ge", 0.5, 0.5, 0.2597], ["Ge", 0.75, 0.75, 0.2597], ["Ge", 0.125, 0.375, 0.2164], ["Ge", 0.375, 0.125, 0.2164], ["Ge", 0.125, 0.875, 0.2164], ["Ge", 0.375, 0.625, 0.2164], ["Ge", 0.625, 0.375, 0.2164], ["Ge", 0.875, 0.125, 0.2164], ["Ge", 0.625, 0.875, 0.2164], ["Ge", 0.875, 0.625, 0.2164], ["Ge", 0.0, 0.25, 0.1731], ["Ge", 0.25, 0.0, 0.1731], ["Ge", 0.0, 0.75, 0.1731], ["Ge", 0.25, 0.5, 0.1731], ["Ge", 0.5, 0.25, 0.1731], ["Ge", 0.75, 0.0, 0.1731], ["Ge", 0.5, 0.75, 0.1731], ["Ge", 0.75, 0.5, 0.1731], ["Ge", 0.125, 0.125, 0.1298], ["Ge", 0.375, 0.375, 0.1298], ["Ge", 0.125, 0.625, 0.1298], ["Ge", 0.375, 0.875, 0.1298], ["Ge", 0.625, 0.125, 0.1298], ["Ge", 0.875, 0.375, 0.1298], ["Ge", 0.625, 0.625, 0.1298], ["Ge", 0.875, 0.875, 0.1298], ["Ge", 0.0019, 0.9996, 0.0856], ["Ge", 0.2501, 0.2508, 0.085], ["Ge", 0.9995, 0.4996, 0.086], ["Ge", 0.2518, 0.7489, 0.0879], ["Ge", 0.4913, 0.007, 0.0885], ["Ge", 0.7563, 0.2487, 0.0868], ["Ge", 0.5047, 0.4975, 0.0849], ["Ge", 0.7506, 0.7471, 0.0865], ["Ge", 0.1246, 0.3752, 0.0415], ["Ge", 0.3777, 0.1314, 0.0404], ["Ge", 0.133, 0.8761, 0.0442], ["Ge", 0.3724, 0.6236, 0.0435], ["Ge", 0.6402, 0.3757, 0.0423], ["Ge", 0.8786, 0.1248, 0.0415], ["Ge", 0.6197, 0.8813, 0.0501], ["Ge", 0.8726, 0.6207, 0.0413], ["Ge", 0.9877, 0.2649, 0.9978], ["Ge", 0.2655, 0.9886, 0.9988], ["Ge", 0.0218, 0.7335, 0.0057], ["Ge", 0.2268, 0.5241, 0.9999], ["Ge", 0.5351, 0.2329, 0.002], ["Ge", 0.7231, 0.015, 0.0061], ["Ge", 0.4821, 0.7754, 0.0079], ["Ge", 0.7809, 0.4746, 0.9932], ["O", 0.0067, 0.0088, 0.4788], ["Si", 0.1569, 0.2158, 0.6623], ["Sc", 0.1069, 0.5139, 0.5303], ["O", 0.761, 0.1784, 0.6871], ["Sc", 0.315, 0.9838, 0.609], ["O", 0.0736, 0.2186, 0.7029], ["O", 0.1355, 0.5684, 0.8887], ["O", 0.4184, 0.918, 0.5566], ["Si", 0.7358, 0.6129, 0.7336], ["O", 0.6276, 0.8563, 0.5335], ["O", 0.0212, 0.8413, 0.8404], ["O", 0.8071, 0.95, 0.6796], ["O", 0.3718, 0.0746, 0.7373], ["O", 0.7633, 0.4065, 0.8208], ["Sc", 0.4426, 0.5021, 0.7547], ["O", 0.8413, 0.5139, 0.6182], ["O", 0.5524, 0.0935, 0.8698], ["O", 0.2489, 0.1837, 0.4699], ["Si", 0.7121, 0.0528, 0.6705], ["O", 0.8197, 0.3032, 0.4671], ["O", 0.1003, 0.2883, 0.6247], ["O", 0.7815, 0.7447, 0.7357], ["Si", 0.5334, 0.9644, 0.5312], ["O", 0.9751, 0.8056, 0.962], ["O", 0.9107, 0.3915, 0.6767], ["O", 0.3521, 0.3567, 0.7576], ["O", 0.2724, 0.2368, 0.9285], ["O", 0.9499, 0.9267, 0.7623], ["Sc", 0.4135, 0.8374, 0.9209], ["O", 0.0749, 0.7672, 0.7199], ["Sc", 0.0685, 0.1242, 0.5892], ["O", 0.7362, 0.5543, 0.689], ["O", 0.2173, 0.9519, 0.7821], ["O", 0.7643, 0.9064, 0.9705], ["O", 0.8242, 0.9573, 0.8293], ["O", 0.4962, 0.3258, 0.9633], ["O", 0.9214, 0.9862, 0.9162], ["Si", 0.4126, 0.3391, 0.6768], ["Si", 0.4405, 0.4728, 0.6019], ["Si", 0.0858, 0.6442, 0.6949], ["O", 0.8299, 0.5387, 0.7644], ["O", 0.977, 0.1085, 0.8145], ["Sc", 0.8986, 0.8401, 0.7105], ["O", 0.4023, 0.6489, 0.5218], ["Si", 0.2871, 0.0748, 0.7785], ["Sc", 0.8116, 0.3971, 0.8806], ["O", 0.9018, 0.178, 0.6017], ["Si", 0.8794, 0.0255, 0.7905], ["O", 0.4253, 0.3511, 0.6278], ["O", 0.9997, 0.4169, 0.5604], ["O", 0.4818, 0.9658, 0.4826], ["O", 0.8836, 0.365, 0.9767], ["O", 0.5706, 0.813, 0.8914], ["Sc", 0.7249, 0.5079, 0.5725], ["O", 0.2772, 0.8032, 0.6058], ["Si", 0.2425, 0.6649, 0.6131], ["Si", 0.8574, 0.5205, 0.6665], ["O", 0.9903, 0.46, 0.4844], ["O", 0.0242, 0.9793, 0.5541], ["O", 0.6018, 0.5647, 0.8785], ["O", 0.5869, 0.087, 0.5444], ["O", 0.3931, 0.436, 0.5568], ["O", 0.3839, 0.887, 0.9834], ["Si", 0.1619, 0.1517, 0.9278], ["Sc", 0.0971, 0.8327, 0.783], ["O", 0.1167, 0.625, 0.9852], ["O", 0.6115, 0.2138, 0.8051], ["Si", 0.4486, 0.0187, 0.8484], ["Sc", 0.9327, 0.3463, 0.6114], ["O", 0.101, 0.6434, 0.4522], ["O", 0.0907, 0.6524, 0.7971], ["O", 0.7458, 0.336, 0.7426], ["O", 0.1911, 0.1845, 0.781], ["Si", 0.5543, 0.797, 0.8422], ["O", 0.9496, 0.326, 0.7737], ["O", 0.0516, 0.2069, 0.9544], ["O", 0.3637, 0.515, 0.8821], ["O", 0.4078, 0.0303, 0.6566], ["O", 0.4978, 0.3136, 0.8708], ["O", 0.5119, 0.4912, 0.8143], ["O", 0.8682, 0.8732, 0.4302], ["Si", 0.2586, 0.5827, 0.9104], ["Si", 0.5986, 0.2235, 0.8546], ["Si", 0.4738, 0.5604, 0.8541], ["O", 0.2372, 0.8221, 0.4857], ["Si", 0.7371, 0.7756, 0.52], ["O", 0.8098, 0.7803, 0.9073], ["O", 0.4479, 0.4622, 0.6956], ["Sc", 0.6647, 0.6777, 0.9214], ["O", 0.5748, 0.5123, 0.5985], ["O", 0.7083, 0.7268, 0.4733], ["O", 0.3691, 0.9575, 0.8832], ["Si", 0.1754, 0.5597, 0.7736], ["O", 0.6142, 0.5917, 0.757], ["O", 0.1275, 0.5363, 0.7256], ["O", 0.8076, 0.1083, 0.7601], ["O", 0.6741, 0.0653, 0.6243], ["O", 0.625, 0.1152, 0.9825], ["Sc", 0.3115, 0.7798, 0.5403], ["O", 0.7204, 0.2575, 0.8793], ["O", 0.4905, 0.2282, 0.6953], ["O", 0.7585, 0.6596, 0.5459], ["O", 0.182, 0.6375, 0.5684], ["O", 0.541, 0.7221, 0.9625], ["Si", 0.4573, 0.0853, 0.6971], ["O", 0.2517, 0.4796, 0.4966], ["Sc", 0.8499, 0.7832, 0.8463], ["O", 0.8356, 0.1001, 0.5254], ["O", 0.6369, 0.1274, 0.4492], ["O", 0.3552, 0.5791, 0.6185], ["Sc", 0.0289, 0.5402, 0.8438], ["O", 0.4488, 0.6975, 0.8409], ["Si", 0.826, 0.3968, 0.7768], ["O", 0.2343, 0.0682, 0.5643], ["O", 0.9767, 0.3727, 0.8603], ["O", 0.0613, 0.2056, 0.5308], ["Sc", 0.0618, 0.2596, 0.8225], ["O", 0.3069, 0.6039, 0.7703], ["O", 0.1435, 0.4359, 0.7979], ["Sc", 0.6834, 0.5668, 0.8153], ["O", 0.3712, 0.0968, 0.8175], ["O", 0.775, 0.3342, 0.5614], ["Sc", 0.1647, 0.0849, 0.5106], ["O", 0.5113, 0.9152, 0.8205], ["O", 0.4844, 0.4641, 0.4832], ["Sc", 0.7289, 0.1509, 0.5744], ["Sc", 0.9134, 0.2979, 0.52], ["O", 0.1987, 0.0271, 0.9524], ["O", 0.3001, 0.711, 0.9219], ["O", 0.2776, 0.4895, 0.9498], ["Sc", 0.0012, 0.0024, 0.8645], ["O", 0.852, 0.862, 0.517], ["O", 0.2726, 0.2878, 0.6822], ["Si", 0.3804, 0.5098, 0.5152], ["Si", 0.9197, 0.9865, 0.5215], ["Sc", 0.3964, 0.3463, 0.9158], ["O", 0.5951, 0.0392, 0.7054], ["O", 0.7469, 0.5289, 0.9448], ["Sc", 0.6511, 0.1879, 0.7486], ["O", 0.949, 0.6257, 0.6801], ["O", 0.8612, 0.6004, 0.8507], ["O", 0.6786, 0.7459, 0.8252], ["O", 0.1627, 0.6484, 0.6538], ["Si", 0.8699, 0.8748, 0.9387], ["Sc", 0.1997, 0.3237, 0.7431], ["O", 0.1745, 0.0858, 0.6425], ["O", 0.1143, 0.1325, 0.8815], ["Sc", 0.8971, 0.2451, 0.7146]]}, "definitions": "The barrier for holes is the channel's valence edge less the insulator's, and that for electrons is the insulator's conduction edge less the channel's. By our own rule, the glass's valence edge passes over one filled level for every 20 anions, which in oxides usually puts it 0.2 to 0.7 eV under the highest, and with nitrogen can put it further. Its conduction edge passes over up to as many empty levels that are spread over fewer than ten atoms.", "run_times": ["r²SCAN and HSE06 on the channel's crystal in our DFT code (8 atoms): 44 s on 16 vCPUs (Intel Xeon).", "melt, quench and vibrations of the glass with PET-MAD, 6 runs (110 atoms): 1,724 to 2,504 s each on 4 vCPUs (AMD EPYC).", "r²SCAN relaxation of the glass in our DFT code, 6 runs (110 atoms): 144 to 370 s each on 16 vCPUs (AMD EPYC, Intel Xeon).", "levels of the glass in our DFT code, once with HSE06 and twice with dielectric-dependent PBE0, 6 runs (110 atoms): 204 to 1,012 s each on 16 vCPUs (AMD EPYC).", "melt and quench of the insulator on the channel with PET-MAD, 10 runs (236 atoms): 1,069 to 1,780 s each on 16 vCPUs (AMD EPYC).", "r²SCAN relaxation of the stack in our DFT code, 10 runs (236 atoms): 254 to 833 s each on 16 vCPUs (AMD EPYC, Intel Xeon)."]}